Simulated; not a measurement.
{"formula": "Nb2CrRh", "space_group": "P4/mmm", "property": "electric field gradients and quadrupole couplings", "method": {"name": "r²SCAN", "program": "dft", "known_error": "In our tests on 74 crystals, 83 quadrupole couplings of various elements lay typically 10% from the measured ones, and within 25% four times in five, though small ones can be far off."}, "notes": ["The gradients are for atoms at rest. Vzz is the tensor's principal value of largest size. A coupling is the size of eQVzz/h, for the isotope's tabulated quadrupole moment Q (Stone, IAEA, INDC(NDS)-0833, 2021).", "The remaining notes are on the crystal's structure and ground state.", "r²SCAN puts the magnetic metals Cr, Fe and Co too low in energy beside many of their compounds, so one that has been made can seem unstable, most of all where that element is among its competing phases."], "caution": "Some of these results are doubtful; see the notes after them.", "structure": {"cell": {"a": 3.112, "c": 6.307}, "sites": [["Nb", "2g", 0, 0, 0.2341], ["Cr", "1c", 0.5, 0.5, 0], ["Rh", "1d", 0.5, 0.5, 0.5]], "relaxed_in": "r²SCAN", "starting_structure": "a calculated one from the Alexandria database"}, "values": {"sites": {"Nb": {"Vzz_1e21_V_per_m2": 0.01}, "Cr": {"Vzz_1e21_V_per_m2": 2.42, "asymmetry": 0.0, "isotope": "53Cr", "quadrupole_coupling_size_MHz": 8.78, "highest_NQR_line_MHz": 4.39}, "Rh": {"Vzz_1e21_V_per_m2": -6.67, "asymmetry": 0.0}}}, "ground_state": {"method": "r²SCAN", "program": "dft", "energy_above_hull_meV_per_atom": 122, "magnetic_order": "none"}, "notes_on_the_results": {"notes": ["At Nb, a coarser mesh of k-points changes the gradient by 191%.", "By Löwdin's projections, Nb's d orbitals hold 4.21 electrons, and dxy + dx²−y² − (dxz + dyz)/2 − dz² is +0.01, with z along the axis of Vzz. These counts move charge from anions to cations, so they compare only between sites with like neighbours, and to about 0.03 electron. A positive imbalance makes Vzz more positive, but uneven p orbitals, which aren't counted, often outweigh it.", "At Cr and Rh, a coarser mesh of k-points may change the gradient by up to a quarter, or by 0.04 × 10²¹ V/m² where it is small.", "At Nb the asymmetry comes out as 0.00, with Vzz along c (towards a neighbouring Nb), and 93Nb's coupling and highest NQR line as 0.046 and 0.008 MHz. Only Vzz is given as a value, and it shows only that the gradient is near zero, since in a metal so small a one may be mostly the k-mesh's noise."]}, "run_times": {"this_property": ["r²SCAN single point with electric field gradients (4 atoms, 16,250 k-points): 10 s on 16 vCPUs (AMD EPYC).", "r²SCAN single point with electric field gradients (4 atoms, 6,084 k-points): 24 s on 4 vCPUs (Intel Xeon).", "r²SCAN single point (4 atoms, 3,388 k-points): 37 s on 4 vCPUs (Intel Xeon).", "Together these used 6.7 vCPU-minutes."]}}